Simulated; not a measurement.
{"material": "amorphous SiO₂/largely crystalline HfO₂ with an oxide layer of 50% In and 50% Nb", "family": "dipole layers between amorphous silica and largely crystalline hafnia", "design": {"dopant": "Nb", "codopant": "In", "share": 50}, "added_cations_1e14_per_cm2": {"In": 3.63, "Nb": 3.63}, "method": "Learned potentials made this structure. NEP89 quenched the two films, and PET-MAD relaxed them, and then, with every mass set to 25 u, melted the middle of the stack at 5000 K, held it at 3200 K for 4.5 ps, cooled it to 1400 K in 9 ps and then to 100 K, and relaxed it. r²SCAN at 500 eV (PAW, Γ point, dipole correction) then relaxed it for up to 12 steps, towards 0.12 eV/Å. Atoms tagged 0 stayed where the potentials put them, and those tagged 2 moved as one body. The undoped stacks' and crystalline oxides' values were calculated beforehand in the DFT code, with the same PAW files. A threshold shift is the vacuum step of a blank, which is the same stack with a layer of HfO₂, less this stack's.", "check_against_measurements": "This method missed its check: for six elements, differences between mean shifts were 0.32 V off, where 0.25 was allowed and predicting no change gives 0.44. That supports a large change's direction, and not its size. The other quantities are unchecked. No measured shift was compared for In. No measured shift was compared for Nb.", "limits": "There is no silicon channel, gate metal or fixed charge, and the layer was put at the interface by hand. The potentials have no explicit long-range electrostatics. PET-MAD's energies favour large dipoles more than r²SCAN's do, so it probably exaggerates differences between layers. The slab's free faces can set its gap. The melt's height is fixed by an assumed volume for each oxide, which the added thickness mostly repeats.", "note": "This is one small glass. Its step scatters from glass to glass by 0.6 to 1.2 V, depending on the layer, so only the mean of many is a prediction. A state's shares are as the DFT code divides it among the atoms, and another division would give other shares.", "zero_of_the_shifts": "The blank only adds HfO₂ to HfO₂, which should shift nothing, yet its vacuum step lies 0.26 ± 0.05 V from that of the stack with no layer, for an unknown cause. So the zero of these shifts is unsure by about that much, and those from the blank were mostly more negative than the measured ones. This layer's mean shift is negative from the blank and positive from the stack with no layer, so the calculation doesn't show which way it moves a threshold.", "threshold_shift_of_all_cells_V": {"mean": -0.036, "standard_error": 0.068, "cells": 126, "mean_from_the_stack_with_no_layer": 0.229}, "r2SCAN": {"vacuum_step_hafnia_less_silica_eV": -1.977, "slab_gap_eV": 3.198, "highest_filled_state_shares": {"O": 0.94, "Si": 0.02, "Hf": 0.02, "In": 0.01, "Nb": 0.0}, "lowest_empty_state_shares": {"O": 0.45, "Si": 0.03, "Hf": 0.08, "In": 0.27, "Nb": 0.17}, "threshold_shift_V": 1.243, "largest_force_left_eV_per_angstrom": 0.155, "dopants": {"In": {"effective_coordination_number": 4.44, "oxygen_bond_angstrom": 2.128, "share_of_its_oxygens_on_Si": 0.47, "share_of_its_oxygens_on_Hf": 0.53}, "Nb": {"effective_coordination_number": 5.22, "oxygen_bond_angstrom": 1.953, "share_of_its_oxygens_on_Si": 0.1, "share_of_its_oxygens_on_Hf": 0.86}}, "Si_O_Si_bridges": 43, "oxygens_on_one_Si": 10, "O_O_bonds": 0}, "structure_from_the_learned_potentials": {"cell_angstrom": [10.5, 10.5, 29.0], "elements": "O O Si O O O O O O O Si O O O Si Si O O Si Si O O Si Si O O Si O Si Si O Si Si Si Si Si O Si Si O Si O Si O O O O O Si O O O O O O Si O O O O O O O Si O O Si O O O O O O Hf Hf Hf O O O Hf O O O O O Hf O O O Hf Hf Hf O O O Hf O O O O O Hf O O O O O O O Hf O O O O Hf O Hf O O Hf Hf O O O Hf O O O O O Hf O Hf Hf Hf Hf O Hf O O O Hf O Hf In In O O O O O O O Nb In O In Nb O O O Nb O O O Nb O O", "tags": "101000101101001011110110100000111000111111111010111100001000001000010111221122212111221111121222212112122121221211111212211122222221111211122221111111111111111111111111", "positions_angstrom": [[8.563, 8.837, 9.906], [10.096, 2.97, 5.925], [1.388, 9.277, 11.014], [10.276, 7.886, 8.049], [8.275, 9.634, 7.405], [0.673, 5.413, 7.167], [8.262, 4.526, 10.307], [6.567, 9.819, 5.26], [1.218, 6.236, 9.567], [2.077, 10.166, 12.215], [7.968, 6.648, 6.274], [10.247, 1.75, 15.523], [10.433, 0.871, 7.47], [6.603, 4.826, 8.266], [5.585, 5.939, 11.608], [10.237, 1.318, 5.915], [7.668, 2.181, 14.783], [0.926, 1.805, 11.843], [9.837, 1.569, 11.77], [1.599, 5.03, 10.574], [8.426, 7.992, 5.418], [3.375, 1.693, 10.908], [9.23, 2.578, 14.554], [3.906, 7.888, 7.824], [4.177, 6.557, 11.189], [9.047, 0.356, 5.291], [1.273, 0.52, 8.301], [5.052, 3.951, 6.445], [8.095, 9.594, 5.792], [8.754, 8.41, 8.357], [5.749, 4.425, 10.976], [4.115, 8.139, 10.787], [3.117, 2.576, 9.567], [2.573, 0.771, 5.761], [4.541, 2.48, 6.896], [5.128, 10.182, 5.925], [2.516, 8.235, 10.716], [2.419, 1.273, 12.163], [9.041, 9.024, 11.47], [8.142, 8.323, 12.598], [6.837, 5.055, 9.856], [5.032, 9.007, 11.766], [2.041, 6.041, 13.579], [2.794, 4.12, 9.944], [1.873, 5.45, 12.095], [2.347, 10.496, 7.196], [9.318, 2.515, 12.971], [4.578, 6.407, 7.675], [9.496, 3.608, 9.907], [0.264, 4.148, 10.689], [6.679, 6.559, 10.512], [9.252, 2.087, 10.364], [7.896, 7.128, 7.843], [5.435, 1.147, 6.607], [3.135, 2.264, 6.099], [9.962, 4.317, 6.888], [9.229, 0.09, 11.909], [4.354, 2.448, 8.502], [2.32, 7.533, 7.586], [6.473, 6.124, 5.917], [8.878, 5.3, 6.164], [1.109, 0.936, 5.08], [4.44, 8.457, 9.232], [0.96, 6.769, 8.061], [9.624, 3.639, 8.334], [4.681, 8.892, 6.811], [5.628, 5.337, 7.068], [1.803, 1.96, 8.839], [3.78, 10.468, 5.001], [0.078, 8.478, 11.508], [3.066, 1.693, 13.535], [1.054, 10.101, 9.621], [5.567, 5.642, 21.988], [6.822, 2.14, 23.569], [0.438, 3.37, 16.662], [5.356, 2.158, 19.832], [8.29, 5.644, 22.175], [5.568, 2.141, 21.987], [5.53, 0.391, 23.944], [3.338, 7.302, 18.04], [5.528, 7.397, 23.944], [4.309, 0.401, 20.386], [6.686, 8.939, 15.383], [1.703, 7.237, 19.243], [0.275, 3.893, 23.936], [9.406, 7.392, 22.462], [0.586, 9.624, 14.879], [9.832, 7.306, 20.326], [6.516, 1.716, 18.142], [9.906, 9.725, 16.473], [7.225, 7.582, 16.989], [6.824, 9.139, 23.569], [6.84, 0.355, 20.142], [3.042, 2.143, 22.184], [5.57, 9.137, 21.986], [9.405, 3.892, 22.461], [0.276, 0.392, 23.937], [10.272, 4.932, 18.013], [8.292, 9.141, 22.176], [4.338, 3.83, 20.403], [6.721, 3.807, 19.79], [4.154, 7.395, 22.474], [9.121, 2.29, 18.736], [7.972, 7.39, 23.992], [2.717, 3.892, 23.996], [7.153, 6.166, 18.62], [5.529, 3.895, 23.944], [1.565, 3.846, 19.926], [7.969, 3.892, 23.988], [1.567, 9.141, 23.569], [9.569, 4.08, 20.388], [0.275, 7.392, 23.937], [7.279, 6.14, 15.544], [2.894, 0.198, 16.291], [5.421, 5.456, 19.79], [1.113, 1.896, 17.945], [0.396, 2.235, 19.894], [0.318, 5.636, 21.98], [8.343, 0.484, 16.843], [1.568, 5.64, 23.568], [6.824, 5.642, 23.569], [4.09, 5.537, 18.355], [9.0, 9.261, 18.532], [3.328, 5.435, 14.319], [9.405, 0.393, 22.463], [3.04, 9.145, 22.184], [2.716, 0.393, 23.999], [3.041, 5.644, 22.182], [0.315, 2.14, 21.982], [7.971, 0.391, 23.991], [4.156, 0.393, 22.475], [9.605, 0.373, 20.3], [8.326, 4.409, 18.764], [0.18, 9.078, 19.732], [5.411, 9.35, 19.843], [4.156, 3.895, 22.472], [5.314, 1.046, 15.844], [5.006, 9.642, 16.329], [9.578, 4.063, 15.157], [0.317, 9.138, 21.982], [8.288, 2.141, 22.175], [1.569, 2.142, 23.568], [2.714, 7.392, 23.997], [0.63, 5.579, 19.871], [6.225, 8.517, 13.338], [3.535, 2.234, 15.383], [1.62, 0.36, 19.914], [2.18, 3.569, 16.063], [6.394, 9.223, 18.043], [4.66, 7.44, 20.129], [9.159, 7.857, 16.249], [7.707, 3.794, 17.01], [2.459, 7.837, 16.26], [2.334, 8.928, 14.774], [5.176, 5.706, 15.111], [2.278, 7.679, 13.432], [9.264, 6.161, 14.906], [8.164, 0.564, 18.758], [4.238, 9.232, 14.522], [3.862, 9.343, 18.294], [0.68, 5.992, 14.445], [2.543, 0.566, 18.221], [5.921, 6.323, 13.161], [0.888, 9.615, 17.824], [3.854, 1.852, 18.369], [6.621, 2.458, 16.293], [5.088, 7.334, 16.664], [5.247, 3.65, 15.714]]}, "structure_after_r2SCAN": {"cell_angstrom": [10.5, 10.5, 29.0], "elements": "O O Si O O O O O O O Si O O O Si Si O O Si Si O O Si Si O O Si O Si Si O Si Si Si Si Si O Si Si O Si O Si O O O O O Si O O O O O O Si O O O O O O O Si O O Si O O O O O O Hf Hf Hf O O O Hf O O O O O Hf O O O Hf Hf Hf O O O Hf O O O O O Hf O O O O O O O Hf O O O O Hf O Hf O O Hf Hf O O O Hf O O O O O Hf O Hf Hf Hf Hf O Hf O O O Hf O Hf In In O O O O O O O Nb In O In Nb O O O Nb O O O Nb O O", "tags": "101000101101001011110110100000111000111111111010111100001000001000010111221122212111221111121222212112122121221211111212211122222221111211122221111111111111111111111111", "positions_angstrom": [[8.5, 8.735, 9.926], [10.096, 2.97, 5.925], [1.375, 9.293, 10.986], [10.276, 7.886, 8.049], [8.275, 9.634, 7.405], [0.673, 5.413, 7.167], [8.23, 4.437, 10.334], [6.567, 9.819, 5.26], [1.131, 6.209, 9.582], [2.102, 10.166, 12.206], [7.968, 6.648, 6.274], [9.743, 2.059, 15.207], [10.433, 0.871, 7.47], [6.603, 4.826, 8.266], [5.51, 5.891, 11.563], [10.237, 1.318, 5.915], [7.241, 2.412, 14.282], [0.67, 1.504, 11.654], [9.575, 1.418, 11.59], [1.507, 4.998, 10.592], [8.426, 7.992, 5.418], [3.247, 1.7, 10.877], [8.788, 2.851, 14.123], [3.906, 7.888, 7.824], [4.112, 6.518, 11.112], [9.047, 0.356, 5.291], [1.273, 0.52, 8.301], [5.052, 3.951, 6.445], [8.095, 9.594, 5.792], [8.754, 8.41, 8.357], [5.688, 4.378, 10.938], [4.07, 8.102, 10.742], [3.084, 2.605, 9.532], [2.573, 0.771, 5.761], [4.541, 2.48, 6.896], [5.128, 10.182, 5.925], [2.473, 8.225, 10.69], [2.22, 1.323, 12.078], [8.964, 8.929, 11.475], [8.2, 8.069, 12.662], [6.822, 4.996, 9.86], [5.018, 8.968, 11.691], [1.788, 6.163, 13.587], [2.751, 4.136, 9.967], [1.686, 5.455, 12.129], [2.347, 10.496, 7.196], [9.086, 2.557, 12.599], [4.578, 6.407, 7.675], [9.448, 3.508, 9.883], [0.24, 4.003, 10.674], [6.656, 6.5, 10.518], [9.133, 1.942, 10.14], [7.896, 7.128, 7.843], [5.435, 1.147, 6.607], [3.135, 2.264, 6.099], [9.962, 4.317, 6.888], [8.849, 0.003, 11.888], [4.354, 2.448, 8.502], [2.32, 7.533, 7.586], [6.473, 6.124, 5.917], [8.878, 5.3, 6.164], [1.109, 0.936, 5.08], [4.417, 8.478, 9.22], [0.96, 6.769, 8.061], [9.624, 3.639, 8.334], [4.681, 8.892, 6.811], [5.628, 5.337, 7.068], [1.784, 1.982, 8.794], [3.78, 10.468, 5.001], [0.037, 8.579, 11.513], [2.652, 1.957, 13.434], [1.049, 10.093, 9.603], [4.993, 5.954, 21.582], [6.248, 2.452, 23.164], [-0.04, 3.84, 16.153], [4.814, 2.506, 19.43], [7.716, 5.956, 21.769], [4.993, 2.453, 21.582], [4.956, 0.703, 23.539], [2.876, 7.622, 17.709], [4.954, 7.709, 23.538], [3.744, 0.755, 19.981], [6.346, 9.272, 15.154], [1.175, 7.573, 18.851], [-0.299, 4.205, 23.53], [8.832, 7.705, 22.057], [0.243, 10.024, 14.438], [9.281, 7.621, 19.916], [6.032, 1.995, 17.844], [9.52, 10.284, 15.964], [7.033, 8.087, 16.791], [6.25, 9.451, 23.164], [6.308, 0.659, 19.869], [2.468, 2.455, 21.778], [4.996, 9.45, 21.58], [8.83, 4.204, 22.056], [-0.298, 0.704, 23.531], [9.789, 5.242, 17.618], [7.718, 9.454, 21.77], [3.811, 4.177, 19.999], [6.185, 4.126, 19.339], [3.58, 7.707, 22.068], [8.539, 2.521, 18.482], [7.397, 7.703, 23.587], [2.142, 4.205, 23.59], [6.72, 6.495, 18.297], [4.954, 4.207, 23.539], [1.016, 4.169, 19.601], [7.395, 4.205, 23.582], [0.992, 9.453, 23.164], [9.012, 4.426, 19.975], [-0.3, 7.704, 23.531], [7.06, 6.556, 15.437], [2.442, 0.522, 15.974], [4.935, 5.783, 19.379], [0.597, 2.32, 17.542], [-0.15, 2.556, 19.478], [-0.256, 5.949, 21.574], [7.78, 0.883, 16.464], [0.994, 5.952, 23.162], [6.249, 5.955, 23.163], [3.648, 5.831, 17.9], [8.429, 9.471, 18.068], [3.135, 5.743, 14.333], [8.831, 0.705, 22.058], [2.465, 9.457, 21.778], [2.141, 0.705, 23.593], [2.466, 5.956, 21.776], [-0.26, 2.452, 21.576], [7.397, 0.703, 23.585], [3.582, 0.705, 22.069], [9.044, 0.574, 19.898], [7.808, 4.703, 18.328], [-0.353, 9.36, 19.298], [4.851, 9.695, 19.478], [3.582, 4.207, 22.067], [4.924, 1.272, 15.553], [4.521, 9.866, 16.036], [9.114, 4.378, 14.564], [-0.258, 9.45, 21.576], [7.714, 2.454, 21.77], [0.994, 2.454, 23.162], [2.14, 7.705, 23.591], [0.092, 5.89, 19.475], [6.141, 8.489, 13.269], [3.226, 2.607, 15.242], [1.067, 0.706, 19.512], [1.739, 3.877, 15.682], [5.957, 9.68, 17.766], [4.115, 7.747, 19.716], [8.848, 8.384, 15.758], [7.45, 3.927, 16.575], [2.126, 8.27, 15.952], [1.984, 9.26, 14.361], [4.986, 5.932, 15.149], [1.884, 7.785, 13.278], [8.932, 6.667, 14.4], [7.581, 0.795, 18.445], [3.868, 9.515, 14.215], [3.357, 9.679, 17.967], [0.42, 6.11, 14.489], [2.01, 0.949, 17.826], [5.803, 6.312, 13.109], [0.334, 10.046, 17.42], [3.356, 2.23, 17.916], [6.353, 2.532, 15.932], [4.775, 7.732, 16.492], [4.967, 3.852, 15.53]]}, "run_times": ["melt and quench of 2 cells with the learned potential PET-MAD, 64 runs (168 atoms): 4,223 to 6,777 s each on 4 vCPUs (AMD EPYC).", "r²SCAN relaxation, 127 runs (168 atoms): 143 to 1,041 s each on 16 vCPUs (AMD EPYC, Intel Xeon).", "HSE06 single point, 4 runs (168 atoms): 606 to 761 s each on 16 vCPUs (AMD EPYC, Intel Xeon)."]}